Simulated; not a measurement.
{"formula": "WTeCl9", "space_group": "P-1", "property": "refractive index and optical absorption", "method": {"name": "r²SCAN+U+rVV10 by independent particles, moved to HSE06's gap, without excitons, local fields, phonons or spin–orbit coupling", "program": "dft", "known_error": "We have no test on magnets, and in our tests on 54 other crystals with direct gaps over 1.2 eV, it missed the refractive index measured below the gap by 3% on average."}, "notes": ["In a magnet one shift for all transitions is crude, and those within an ion's own shell, which colour many such crystals, are missing. If p, d or f levels of W and Te form a band edge, spin–orbit coupling mixes them, which can brighten a weak or forbidden transition, though not one that parity forbids, and can shrink the spread between polarisations.", "Spin–orbit coupling, which is left out, may change the gap and this spectrum.", "The onsets share the error of HSE06's gap. In our one test on a magnet of a 4d or 5d metal HSE06's gap was about 2 eV wider than the measured one, and in 44 magnetic insulators of 3d metals it missed by 0.7 eV on average.", "Coordinates of k are in the reciprocal axes of the conventional cell.", "The remaining notes are on the crystal's structure and ground state.", "The magnetic orders were compared without spin–orbit coupling, which is strong on W, and can change which is lowest.", "r²SCAN+U+rVV10 can choose the wrong magnetic order, or give one to a crystal that really has none.", "A U can give moments to a compound with one d electron that really has none, as it does the metal SrVO₃, and VO₂, whose ions really pair."], "caution": "The crystal's structure or ground state is in some doubt; see the notes after the results.", "values": {"refractive_index_at_long_wavelengths": 2.23, "electronic_permittivity": 4.96, "refractive_index_at_589_nm": 2.44, "refractive_index_at_589_nm_by_polarisation": {"at 42° from b": 2.35, "at 49° from b": 2.46, "at 29° from a": 2.52}, "birefringence_at_long_wavelengths": 0.117, "birefringence_at_589_nm": 0.162, "abbe_number": null, "onset_of_direct_absorption_at_1_per_μm_eV": 1.41, "onset_above_band_gap_eV": 0.23, "onset_of_direct_absorption_at_10_per_μm_eV": 2.79, "direct_absorption_at_589_nm_per_μm": 0, "efficiency_of_an_ideal_solar_cell_0.5_μm_thick_by_direct_absorption_percent": 17.0}, "structure": {"cell": {"a": 6.3, "b": 9.165, "c": 11.06, "alpha": 73.57, "beta": 74.67, "gamma": 88.82}, "sites": [["W", "2i", 0.073, 0.2573, 0.2964], ["Te", "2i", 0.3738, 0.3273, 0.8327], ["Cl", "2i", 0.0001, 0.3037, 0.0882], ["Cl", "2i", 0.067, 0.4947, 0.6947], ["Cl", "2i", 0.1688, 0.2472, 0.4818], ["Cl", "2i", 0.1888, 0.1084, 0.8329], ["Cl", "2i", 0.2278, 0.0315, 0.2848], ["Cl", "2i", 0.2718, 0.8549, 0.6113], ["Cl", "2i", 0.3774, 0.8072, 0.0622], ["Cl", "2i", 0.3993, 0.6379, 0.3765], ["Cl", "2i", 0.4262, 0.3893, 0.1697]], "relaxed_in": "r²SCAN+U+rVV10 (U = 3 eV on W)", "starting_structure": "a calculated one from the Materials Project"}, "ground_state": {"method": "r²SCAN+U+rVV10", "program": "dft", "energy_above_hull_meV_per_atom": 6, "magnetic_order": "ferromagnetic", "kind_of_order_is_decided_in_this_method": false}, "notes_on_the_results": {"notes": ["Every transition is moved up by 0.01 eV, which makes the least direct gap 1.22 eV, as in HSE06. The band gap in HSE06 is 1.17 eV, and without phonons nothing is absorbed between the two.", "The transition across r²SCAN+U+rVV10's least direct gap, at a point near k = (0.01, −0.06, 0.08), is forbidden or nearly so: its Kane energy 2|p|²/m is under 0.01 eV. The first transition at that point whose mean Kane energy is 1 eV or more lies 1.64 eV higher.", "Some polarisation reaches 1 per μm at 1.29 eV, and at 1.50 eV all of them do, a spread of 0.21 eV. The first polarisation lies at 57° from c and the last at 13° from a, 73° apart.", "Up to 8 eV, the mean ε₂, smoothed by 0.1 eV, has peaks of 0.60 at 1.5 eV, 3.8 at 3.0 eV, 5.4 at 4.1 eV and 3.6 at 6.3 eV.", "The mean index rises by 0.3217 from 656 to 486 nm, for an Abbe number of 4.5, which doesn't count, since the crystal absorbs at or near those wavelengths.", "Sunlight (AM1.5G) offers 41.3 mA/cm² above the band gap of 1.17 eV, of which a film 500 nm thick on a mirror, with no reflection at its front, absorbs 21.4. With only the radiative loss of a perfect absorber with that gap, a film's efficiency would be 17.0%.", "The remaining notes are on the crystal's structure and ground state.", "The magnetic order is undecided, since the lowest states are too close to rank with confidence.", "The gap depends on the order: in r²SCAN+U+rVV10 and on the same k-points, another state, with opposed spins and no net moment, has a gap that is 0.17 eV wider.", "The gap in r²SCAN+U+rVV10 may be too narrow, but a U on Mo or W can also open a gap in a crystal that is really a metal."]}, "run_times": {"this_property": ["HSE06 single point with band energies, 2 runs (22 atoms, 18 k-points, bands at 7 k-points, spin-polarised): 92 to 99 s each on 32 vCPUs (Intel Xeon).", "PBEsol+U single point, 2 runs (22 atoms, 6 k-points, spin-polarised): 20 to 24 s each on 4 vCPUs (Intel Xeon).", "PBEsol+U search for the lowest filling of the orbitals (22 atoms, 6 k-points, spin-polarised, light settings): 3.2 min on 4 vCPUs (Intel Xeon).", "r²SCAN+U+rVV10 single point with independent-particle optics (22 atoms, 72 k-points, 210 bands, k·p interpolation between the k-points, spin-polarised): 4.4 min on 16 vCPUs (Intel Xeon).", "r²SCAN+U+rVV10 single point with independent-particle optics (22 atoms, 72 k-points, 1 k-point for the optics, 44 empty bands, spin-polarised): 4.1 min on 16 vCPUs (Intel Xeon).", "Together these used 4.2 vCPU-hours."]}}